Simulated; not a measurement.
{"formula": "RbPO2F2", "space_group": "Pnma", "property": "Seebeck coefficient against doping and temperature", "of": {"carriers": "electrons"}, "method": {"name": "Boltzmann equation at a constant relaxation time, on r²SCAN's bands with spin–orbit coupling", "program": "The DFT code and BoltzTraP2 26.3.1", "known_error": "In our only tests with gaps over 1 eV in r²SCAN, on three oxides and TiCoSb, whose gaps reach 2.2 eV, it fell short of all 14 measured coefficients, typically by a third."}, "notes": ["BoltzTraP2 interpolated the bands from 82 k-points that symmetry leaves distinct, and misses further points near the edges by about 1 meV.", "Each mass is that of one parabolic band with as many electrons and the same conductivity or Seebeck coefficient.", "The values without an axis are for grains of all orientations side by side.", "While one sign of carrier conducts, the coefficient depends on how the relaxation time changes with energy, and not on its length. The second set of values has scattering in proportion to the density of states, which in doped crystals missed measurements by more, nearly always falling short, and sometimes had the wrong sign.", "The highest power factor is sought among the dopings of 10¹⁷ to 10²¹ per cm³ that give the coefficient the carriers' own sign, and leave the Fermi level within 0.5 eV of the gap.", "Doping only moves the Fermi level in the static crystal's bands, which is crude at 10²¹ per cm³. Phonon drag and polarons are left out, and whether the crystal can be so doped or so heated isn't calculated.", "The remaining notes are on the crystal's structure and ground state.", "The gap in r²SCAN is typically 20 to 30% too narrow, by our tests."], "caution": "Some of these results are doubtful; see the notes after them.", "values": {"net_doping_per_cm3": [1e+18, 1e+19, 1e+20, 1e+21], "seebeck_coefficient_microvolt_per_K": {"300 K": [-414, -223, -74, null], "600 K": [-504, -308, -131, null], "900 K": [-557, -360, -175, null]}, "seebeck_coefficient_with_scattering_by_density_of_states_microvolt_per_K": {"300 K": [-366, -180, -50, null], "600 K": [-457, -262, -95, null], "900 K": [-509, -313, -133, null]}, "seebeck_coefficient_by_axis_microvolt_per_K": {"a": {"300 K": [-415, -223, -74, null], "600 K": [-504, -308, -131, null], "900 K": [-558, -361, -175, null]}, "b": {"300 K": [-414, -223, -73, null], "600 K": [-504, -308, -131, null], "900 K": [-557, -360, -175, null]}, "c": {"300 K": [-414, -223, -74, null], "600 K": [-504, -308, -131, null], "900 K": [-557, -360, -174, null]}}, "conductivity_over_relaxation_time_1e18_per_ohm_m_s": {"300 K": [0.052, 0.51, 5.0, null], "600 K": [0.051, 0.5, 5.0, null], "900 K": [0.05, 0.5, 4.9, null]}, "conductivity_over_relaxation_time_by_axis_1e18_per_ohm_m_s": {"a": {"300 K": [0.054, 0.54, 5.3, null], "600 K": [0.054, 0.53, 5.3, null], "900 K": [0.053, 0.52, 5.2, null]}, "b": {"300 K": [0.049, 0.49, 4.8, null], "600 K": [0.048, 0.48, 4.7, null], "900 K": [0.047, 0.47, 4.6, null]}, "c": {"300 K": [0.051, 0.51, 5.0, null], "600 K": [0.05, 0.5, 4.9, null], "900 K": [0.049, 0.49, 4.8, null]}}, "fermi_level_above_the_conduction_band_bottom_eV": {"300 K": [-0.06, 0.01, 0.14, null], "600 K": [-0.17, -0.05, 0.12, null], "900 K": [-0.31, -0.12, 0.1, null]}, "conductivity_mass_in_electron_masses": {"300 K": [0.55, 0.55, 0.56, null], "600 K": [0.56, 0.56, 0.57, null], "900 K": [0.57, 0.57, 0.58, null]}, "seebeck_mass_in_electron_masses": {"300 K": [0.54, 0.54, 0.55, null], "600 K": [0.54, 0.54, 0.55, null], "900 K": [0.55, 0.55, 0.55, null]}, "highest_power_factor_over_relaxation_time_1e10_W_per_m_K2_s": {"300 K": 3.1, "600 K": 8.5, "900 K": 16}, "doping_at_that_power_factor_per_cm3": {"300 K": 4e+19, "600 K": 9e+19, "900 K": 2e+20}, "seebeck_coefficient_at_that_power_factor_microvolt_per_K": {"300 K": -130, "600 K": -136, "900 K": -130}, "gap_of_these_bands_eV": 6.17}, "structure": {"cell": {"a": 7.932, "b": 6.562, "c": 7.727}, "sites": [["Rb", "4c", 0.1347, 0.25, 0.1415], ["P", "4c", 0.117, 0.25, 0.6836], ["O", "8d", 0.1165, 0.0529, 0.7757], ["F", "4c", 0.2677, 0.25, 0.5506], ["F", "4c", 0.4712, 0.25, 0.955]], "relaxed_in": "r²SCAN", "starting_structure": "a measured one from the Crystallography Open Database"}, "ground_state": {"method": "r²SCAN", "program": "dft", "energy_above_hull_meV_per_atom": 0, "magnetic_order": "none"}, "notes_on_the_results": {"notes": ["The bands have a gap of 6.17 eV, against a gap of 6.17 eV without spin–orbit coupling.", "Within 0.3 eV of their bottom, the conduction bands have minima at Γ (one valley).", "A null Seebeck coefficient at one doping is where the Fermi level would lie over 0.5 eV beyond the gap, which wasn't calculated."]}, "run_times": {"this_property": ["r²SCAN+SOC single point with band energies, 3 runs (24 atoms, 24 k-points): from 25 s (bands at 27 k-points) to 52 s (bands at 61 k-points) on 16 vCPUs (AMD EPYC), summing to 1.7 min.", "BoltzTraP2, band interpolation and Boltzmann transport (24 atoms, 11 bands, 82 irreducible k-points): 4 s on 4 vCPUs (AMD EPYC).", "BoltzTraP2, band interpolation and search for valleys (24 atoms, 11 bands, 82 irreducible k-points): 3 s on 4 vCPUs (AMD EPYC).", "Together these used 28 vCPU-minutes."]}}